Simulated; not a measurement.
{"formula": "HoB2C2", "space_group": "P4/mbm", "property": "relaxed structure and formation energy", "method": {"name": "r²SCAN", "program": "our DFT code", "known_error": "On compounds of trivalent lanthanides with 4f in the core in our tests, it missed measured volumes by 1.5% and five formation enthalpies by 0.1 eV per atom on average. Its competing phases and elements may have used one too. Put on one zero, their energies agreed within 0.13 meV per atom in nine of ten, but about one magnetic run in fifty ended in another state."}, "notes": ["A learned potential took the relaxation's first steps, and DFT finished it. No distortion of lower symmetry was looked for, except any that an order of spins or orbitals brings, so the crystal may be unstable against one.", "The hull is built from a list of measured and predicted phases of these elements, in the same method. Most of those were relaxed by a learned potential and then loosely by DFT, which in a few left the potential's cell as it was.", "The states at the Fermi level are averaged over about 0.1 eV.", "Ho is calculated as trivalent, with its 4f electrons held in the core, so their moment and levels are left out. Its PAW file is pslibrary's, regenerated with an added f projector that was set by agreement with VASP."], "values": {"formation_energy_eV_per_atom": -0.548, "energy_above_hull_meV_per_atom": 0, "band_gap_eV": 0.0, "states_at_fermi_level_per_eV_per_atom": 0.17, "unenhanced_sommerfeld_coefficient_mJ_per_K2_per_mol_of_atoms": 0.4, "density_g_per_cm3": 6.99, "volume_Å3_per_atom": 10.01, "magnetic_order_without_4f_moments": "none", "dimensions_of_bonding": 3, "is_polar": false, "nearest_neighbours_Å": {"B–C": 1.52, "Ho–C": 2.66}, "neighbours": {"Ho": "8 C at 2.66 Å and 8 B at 2.72 Å", "B": "3 C (1 at 1.52 and 2 at 1.60 Å), 1 B at 2.05 Å and 4 Ho at 2.72 Å", "C": "3 B (1 at 1.52 and 2 at 1.60 Å) and 4 Ho at 2.66 Å"}, "shortest_distances_of_other_pairs_Å": {"Ho–Ho": 3.53}, "lowest_mixture_of_other_formulas": [{"formula": "HoB2C", "space_group": "P4_2/mbc", "share_of_atoms": 0.8, "formation_energy_eV_per_atom": -0.638, "structure_is_from": "the Materials Project"}, {"formula": "C", "share_of_atoms": 0.2}], "energy_above_that_mixture_meV_per_atom": -38}, "measured": ["Measured at an unlisted temperature: a = 5.341 Å and c = 3.536 Å (Ohoyama et al., Journal of the Physical Society of Japan 70, 3291, 2001; COD 1526167). The relaxed volume is 0.8% smaller. In the measured cell, the relaxed fractional coordinates put every atom within 0.01 Å of its measured place.", "The measured magnetic order is antiferromagnetic, with antiferroquadrupolar order, at low temperature (quoted by Kaneko et al., arXiv:cond-mat/0212082, 2002). The calculation holds the 4f electrons of Ho in the core, and so leaves out their moments.", "The measured ordered moment of its Ho atoms is 6.4 μB, below 4.5 K, by neutron diffraction, on a powder (quoted by Tobo et al., Journal of the Physical Society of Japan, 2001). The calculation holds the 4f electrons of Ho in the core, and so leaves out their moments.", "The measured Néel temperature is 5.9 K, to an incommensurate magnetic phase, by ultrasonic measurement, on a single crystal (Yanagisawa et al., arXiv:cond-mat/0501505, 2005). The calculation holds the 4f electrons of Ho in the core, and so leaves out their moments.", "The measured direction of the moments is in the basal plane, below 4.5 K, by neutron diffraction, on a powder (quoted by Tobo et al., Journal of the Physical Society of Japan, 2001). The calculation holds the 4f electrons of Ho in the core, and so leaves out their moments.", "A real order can be non-collinear, or repeat over a longer distance than any of the few arrangements that are calculated.", "An ordered moment that is measured by neutrons includes the orbital part, and in an antiferromagnet is lowered by zero-point fluctuations of the spins, while a calculated one is the spin within a sphere.", "Measured: volume 10.09 Å³/atom (diffraction)."], "structure": {"cell": {"a": 5.324, "c": 3.531}, "sites": [["Ho", "2a", 0, 0, 0], ["B", "4h", 0.1362, 0.6362, 0.5], ["C", "4h", 0.3377, 0.8377, 0.5]], "relaxed_in": "r²SCAN", "before_relaxation": {"source": "a measured one from the Crystallography Open Database", "space_group": "P4/mbm", "cell": {"a": 5.341, "c": 3.536}, "sites": [["Ho", "2a", 0, 0, 0], ["B", "4h", 0.1374, 0.6374, 0.5], ["C", "4h", 0.338, 0.838, 0.5]]}}, "notes_on_the_results": {"notes": ["The formation energy is relative to hcp Ho (with weak ferromagnetic 5d moments in r²SCAN; another order or stacking of that metal may lie slightly lower), α-rhombohedral B and graphite.", "Learned potentials relaxed some other structures of this formula and put them higher, and DFT didn't calculate them. The nearest is in space group P4_2/mmc, and is estimated to lie about 155 meV per atom higher.", "The relaxed crystal is itself among the listed phases, one from the Materials Project, and the Materials Project or the COD lists a sample in its space group.", "Formation energies here have false steps from one lanthanide to the next. The energy above the hull mostly cancels these steps. These calculations overstate the lanthanides' contraction. In our r²SCAN tests against measured cells, insulators' volumes were typically 2% too large with Pr or Nd and 1 to 2% too small with Dy to Tm, against 0.5% too large with Y, La or Lu.", "No moments survive from a start with parallel spins."]}, "run_times": {"relaxation_and_ground_state": ["Our DFT code, r²SCAN single point, 4 runs (10 atoms): from 6 s (300 k-points, light settings) to 11 s (882 k-points) on 4 vCPUs (AMD EPYC), summing to 32 s.", "Our DFT code, r²SCAN relaxation (10 atoms, 350 k-points, 5 steps): 9 s on 4 vCPUs (AMD EPYC).", "Our DFT code, r²SCAN relaxation (10 atoms, 882 k-points, 5 steps): 7 s on 16 vCPUs (AMD EPYC).", "Our DFT code, r²SCAN single point with band energies (10 atoms, 432 k-points, bands at 228 k-points): 7 s on 16 vCPUs (AMD EPYC).", "Together these used 6.5 vCPU-minutes."]}}